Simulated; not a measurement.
{"material": "amorphous C₅₁Si₃₁H₁₈ at 2.512 g/cm³", "nominal_atomic_percent": {"C": 51.0, "H": 18.0, "Si": 31.0}, "how_its_cells_were_made": "Learned potentials (NEPs) cooled 6 melts of about 111 atoms (starting temperature 3700 to 4000 K) at 8.4 to 35 K/ps, at the stated density. Of several coolings of each, the amorphous one of lowest energy was annealed by the learned potential PET-MAD. The amorphous ones were 6 from the NEP fitted to PBEsol. VASP, in r²SCAN+rVV10 without spin, then relaxed each glass's atoms at 0 K. Springs hindered gas molecules from forming while it was hot. The density is an input. So fast a quench leaves far more dangling bonds than a real film has, and the composition may really crystallise or unmix.", "cells": 6, "density": {"method": "It's an input.", "g_per_cm3": 2.51}, "pressure": {"method": "The static pressure at that density, in r²SCAN+rVV10 by our DFT code.", "known_error": "It was within 1.5 GPa of VASP's in 19 films. It depends on the quench, and isn't a prediction of a deposited film's stress.", "gpa": -1.1}, "thermal_conductivity": {"method": "Calculated by the harmonic theory of Allen and Feldman, in r²SCAN+rVV10 without spin, by our plane-wave PAW DFT code. That relaxed each cell's atoms again at its volume, to 0.003 eV/Å, and found its force constants by perturbation theory, at 500 eV and the k-point (¼, ¼, ¼). They were interpolated to 4×4×4 wavevectors, with the long-ranged forces of the Born charges. Those forces are left out in cells 5 and 6, where the filled and empty levels at that k-point, which may be a defect's, lie within 0.5 eV, and the levels there are smeared by 0.05 eV. A mode's diffusivity sums its couplings to the others by the heat flux, and we gave that sum's delta function a Gaussian's standard deviation of 2 meV, which is four spacings of the lower half of the modes. The modes have Bose–Einstein statistics, and the structure is frozen at every temperature. Anharmonicity, the long free paths of sound waves, any electrons' heat and a film's interfaces are left out.", "known_error": "It failed its check, and can read far too low. For 17 films of silicon nitride, silicon and carbon at room temperature, it gave a median 0.7 of the measured value, and 0.4 to 1.0 for eight in ten. It told them apart no better than one constant does. Hydrogenated silicon came out at a third of the measured value, and a bulk diamond-like carbon at under a tenth. Three carbon films read 0.8 to 1.5 at room temperature, and 0.4 to 0.9 at 100 K.", "numerical_tests": "In tests on ten networks' cells, more k-points moved the value at 300 K by 1% or less, and the Born charges' forces by up to 3%. Twice the atoms raised silicon's by 11%. VASP's force constants, with our own sum, agreed within about 1% in one cell.", "cautions": ["Some of these results are doubtful; see the notes after them."], "at_300_k_w_per_m_k": 1.08, "its_standard_error_over_the_cells": 0.01, "by_cell_at_300_k_w_per_m_k": {"1": 1.09, "2": 1.08, "3": 1.07, "4": 1.09, "5": 1.11, "6": 1.03}, "thermal_diffusivity_at_300_k_mm2_per_s": 0.542, "by_temperature_w_per_m_k": {"100 K": 0.424, "150 K": 0.675, "200 K": 0.858, "250 K": 0.987, "300 K": 1.08, "400 K": 1.19, "500 K": 1.26, "600 K": 1.3}, "notes_on_the_results": {"cautions": ["In cells 3 and 5, halving or doubling the Gaussian changes the value at 300 K by 11 to 12%.", "In every cell, halving or doubling the Gaussian changes the value at 100 K by 18 to 26%."]}}, "minimum_thermal_conductivity": {"method": "Cahill and Pohl's formula, for comparison, with the speeds of sound from Voigt's averages of VASP's r²SCAN+rVV10 elastic constants. For those a learned potential proposed how the ions follow a strain.", "known_error": "For 17 films, the value at 300 K was a median 0.75 of the measured one, and 0.55 to 1.5 for eight in ten. It told them apart no better than one constant does.", "longitudinal_and_transverse_speeds_km_per_s": [10.1, 6.18], "at_300_k_w_per_m_k": 1.7, "at_high_temperature_w_per_m_k": 2.7}, "thermodynamics": {"method": "Our harmonic sums over the same r²SCAN+rVV10 modes of our DFT code, at constant volume.", "known_error": "They weren't checked against measurements. They leave out anharmonicity, expansion, the glass transition and the configurational entropy.", "heat_capacity_j_per_g_k": {"100 K": 0.156, "150 K": 0.325, "200 K": 0.495, "250 K": 0.653, "300 K": 0.792, "400 K": 1.01, "500 K": 1.15, "600 K": 1.26}, "vibrational_entropy_at_300_k_j_per_k_and_mole_of_atoms": 8.03, "zero_point_energy_mev_per_atom": 147.0}, "vibrations": {"method": "Our sums over the same harmonic r²SCAN+rVV10 modes and Allen–Feldman diffusivities of our DFT code, with the cells pooled. A participation ratio is 1 where all atoms share a mode's energy equally.", "known_error": "They weren't checked against measurements. In four cells of various glasses, VASP's wavenumbers agreed within about 5 cm⁻¹ (root mean square). So small a cell describes the lowest band poorly, and overstates a localised mode's participation ratio.", "columns": ["per cent of the modes", "their mean diffusivity in mm²/s", "per cent of the conductivity at 300 K", "their mean participation ratio at Γ", "per cent of the infrared intensity at Γ, by the Born charges of cells 1, 2, 3 and 4"], "by_wavenumber_per_cm": {"0 to 200": [4.5, 1.721, 29.0, 0.33, 0.6], "200 to 400": [20.7, 0.701, 47.3, 0.35, 3.7], "400 to 600": [18.0, 0.38, 17.3, 0.35, 10.9], "600 to 800": [20.1, 0.144, 4.8, 0.24, 45.0], "800 to 1000": [17.7, 0.079, 1.5, 0.14, 30.2], "1000 to 1200": [8.3, 0.022, 0.1, 0.06, 5.9], "1200 to 1400": [3.5, 0.006, 0.0, 0.03, 1.1], "1400 to 1600": [1.1, 0.003, 0.0, 0.03, 0.8], "2000 to 2200": [0.1, 0.0, 0.0, 0.01, 0.4], "2800 to 3000": [3.0, 0.001, 0.0, 0.01, 1.0], "3000 to 3200": [2.7, 0.001, 0.0, 0.01, 0.4]}}, "dielectric_response": {"method": "Perturbation theory in r²SCAN+rVV10 by our DFT code, on a shifted 2×2×2 mesh, with the ions' part from the harmonic modes at Γ. One soft mode can dominate that part in a cell, so these are medians over cells 1, 2, 3 and 4.", "known_error": "These weren't checked against measurements, and defect levels in a quenched cell's gap can inflate them. In 16 cells the electronic constant was a median 7% above that of a method in VASP, and the static one 11%.", "electronic_dielectric_constant": 6.99, "static_dielectric_constant": 9.71, "mean_born_charges_e": {"C": -1.54, "H": -0.03, "Si": 2.53}}, "run_times": ["r²SCAN+rVV10 relaxation, perturbation theory with a field and Allen–Feldman sums in our DFT code, 4 runs (110 to 113 atoms): 586 to 699 s each on 16 vCPUs (AMD EPYC).", "r²SCAN+rVV10 relaxation, perturbation theory and Allen–Feldman sums in our DFT code, 2 runs (110 to 111 atoms): 486 to 558 s each on 16 vCPUs (AMD EPYC)."]}